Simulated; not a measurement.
{"formula": "Zr2Ni2GaSb", "space_group": "I-42d", "property": "large polarons", "method": {"name": "r²SCAN, by Fröhlich's model and Feynman's solution of it, from the band masses, the Born charges and the vibrations at Γ", "program": "dft", "known_error": "In our tests on six simple semiconductors and halides, the electrons' coupling lay within 20% of the value that follows from measurements in five (listed by Devreese, arXiv:cond-mat/0004497) and was half of it in CuCl (whose measured phonon we took from memory), and holes, edges of d or f bands and compounds of Pb, Bi or Po weren't tested."}, "notes": ["Spin–orbit coupling is left out. Where an edge is made of the levels of Sb, other than s levels, it can change that carrier's mass severalfold, and the other values change with the mass.", "Masses are in electron masses, at the polar phonons' energy from each band edge, and α is the Fröhlich coupling. The model leaves out short-range forces, which can trap a carrier whatever its α.", "Here k is in the reciprocal vectors of the cell that is given.", "The remaining notes are on the crystal's structure and ground state.", "In an intermetallic compound, boride, carbide or silicide of a transition metal, the gap in r²SCAN can be too wide as well as too narrow."], "caution": "Some of these results are doubtful; see the notes after them.", "structure": {"cell": {"a": 6.005, "c": 11.986}, "sites": [["Zr", "8c", 0, 0, 0.2427], ["Ni", "8d", 0.2495, 0.25, 0.125], ["Ga", "4a", 0, 0, 0], ["Sb", "4b", 0, 0, 0.5]], "relaxed_in": "r²SCAN", "starting_structure": "a calculated one from the Open Quantum Materials Database"}, "values": {"electron_frohlich_coupling": null, "electron_polaron_binding_meV": null, "electron_polaron_mass_m_e": null, "hole_frohlich_coupling": 0.312, "hole_polaron_binding_meV": 10.0, "hole_polaron_mass_m_e": 1.4, "mean_longitudinal_polar_phonon_meV": 32}, "ground_state": {"method": "r²SCAN", "program": "dft", "energy_above_hull_meV_per_atom": 0, "magnetic_order": "none"}, "notes_on_the_results": {"notes": ["ε∞ is 19.83 and ε₀ is 25.3, and 1/ε∞ − 1/ε₀, as a mean over directions, is 0.0110. The longitudinal polar modes that screen most lie at about 31 meV.", "Electrons, at Γ: the conductivity mass is 0.66, and α uses ⟨√m⟩² = 0.74. Summed over the polar modes, α is 0.20, and with a mean phonon of 32 meV the length √(ħ/2mω) is 12.7 Å. The polaron is bound by 6.2 meV, and its mass is 0.69. With the band's anisotropy, the coupling adds to the polaron's mass, to first order, as α = 0.22 would in a round band. By direction and band, the masses run from about 0.48 to 2.5 or more, so one mass stands for them only roughly. None of these numbers for the electrons counts as a value, since in r²SCAN another valley at a point near k = (0.09, 0, 1), or a flat stretch of the band, lies within 0.05 eV of their edge, and the model leaves that out.", "Holes, at Γ: the conductivity mass is 1.3, and α uses ⟨√m⟩² = 1.9, over 3 bands. Summed over the polar modes, α is 0.31, and with a mean phonon of 32 meV the length √(ħ/2mω) is 7.9 Å. The polaron is bound by 10 meV, and its mass is 1.4. By direction and band, the masses run from about 0.36 to 11 or more, so one mass stands for them only roughly.", "Each band within 0.12 eV of an edge is calculated out to 0.4 Å⁻¹ from it, and interpolated smoothly between the calculated directions. The conductivity mass is from the carriers' mean squared speed in those bands, by Boltzmann's weights. Their kT is set to two fifths of the phonons' energy, so that a parabolic band's current would be carried at that energy.", "For the coupling and the range of masses, a band is taken as a parabola in each direction, which understates α and the polaron's mass where it flattens further out. Where it doesn't reach the phonons' energy, the parabola is fitted where it comes nearest to that, and is rough. In the coupling, a split-off band counts by its Boltzmann factor at 300 K, or is left out if it's over 0.04 eV away and flat in some direction. A polaron's mass is the conductivity mass times the factor that Feynman's whole solution gives for the ellipsoid that best fits its band.", "With so narrow a calculated gap, ε∞ and a light band's mass can be far off, and the polarons' values with them."]}, "run_times": {"this_property": ["r²SCAN DFPT Γ-point phonons, permittivity and Born charges with their ground state (12 atoms, 200 k-points, further k-points of its own for the field's response): 2.3 min on 16 vCPUs (AMD EPYC).", "r²SCAN single point with band energies, 4 runs (12 atoms, 5×5×5 k-mesh): from 19 s (bands at 7 k-points) to 58 s (bands at 49 k-points) on 4 vCPUs (Intel Xeon), summing to 2.0 min.", "r²SCAN single point with band energies (12 atoms, 5×5×5 k-mesh, bands at 169 k-points): 1.9 min on 4 vCPUs (Intel Xeon).", "Together these used 53 vCPU-minutes."]}}